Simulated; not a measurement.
{"material": "amorphous Zn₅₂Ga₂₄Al₁₇Zr₇ oxide", "family": "amorphous oxide semiconductors", "design": {"base": "Zn", "second": "Al", "second_percent": 17, "third": "Ga", "third_percent": 24, "fourth": "Zr", "fourth_percent": 7}, "nominal_atomic_percent": {"Al": 7.47, "Ga": 10.55, "O": 56.04, "Zn": 22.86, "Zr": 3.08}, "method": "One cell of this glass, which learned potentials quenched from the melt and DFT then relaxed. One cell's values scatter about the glass's. Springs kept the hot anions from pairing. So fast a quench leaves more disorder than a real glass has, and the composition may really crystallise or unmix. VASP then calculated the cells in r²SCAN+rVV10 at one k-point, without spin. A learned potential proposes how the ions follow a strain or a field, and directions in which it slides are pinned. That can leave one cell's modulus a fifth too high. The moduli are Voigt's averages, an upper bound. Neighbours are counted within 1.32 times the cation's usual distance to its three nearest anions, and their means are over the cations. The mean bond length averages each kind of bond's median. The formation energy is from the elements' crystals and molecules, with no correction. The electrons' responses are plain r²SCAN's. The spectrum is of independent electrons on a finer mesh, with the empty bands raised by HSE06's shift. Tauc's line is fitted where α is 30,000 to 200,000 per cm, and no gap is given where it ends well below the cells' lowest transitions. The index is at 633 nm, from ε∞ in a finite field, with that spectrum's dispersion.", "check_against_measurements": {"summary": "Against measurements on dense films and bulk glasses of oxides and oxynitrides, this method's mean error, and its root-mean-square error in a change, were: density 1% low and 5% (45 cases); Young's modulus 18% low and 21% (29 cases); index 1% high and 3% (34 cases); dielectric constant κ 3% low and 37% (76 cases); Tauc gap 13% low and 23% (31 cases, and 1 with no value). Over amorphous materials of all sorts, they were 1% high and 2% for 50 bond lengths, and 1% high and 13% for 53 coordination numbers. No formation energy or thermal conductivity was compared.", "properties": {"density": {"bar": "met", "least_change_taken_as_resolved": "12%"}, "Young's modulus": {"bar": "missed, with an error in a change of 21% (23% among films), against a bar of 11% and 64% for predicting no change", "least_change_taken_as_resolved": "26%"}, "refractive index": {"bar": "missed, with an error in a change of 4.1% among films, against a bar of 3.5% and 19% for predicting no change", "least_change_taken_as_resolved": "7%"}, "dielectric constant κ": {"bar": "missed, with an error in a change of 37% (45% among films), against a bar of 15% and 90% for predicting no change", "least_change_taken_as_resolved": "57%"}, "mean bond length": {"bar": "missed, with an error in a change of 2.7% among films, against a bar of 2% and 22% for predicting no change", "least_change_taken_as_resolved": "4%"}, "mean coordination number": {"bar": "missed, with an error in a change of 13% (15% among films), against a bar of 10% and 69% for predicting no change", "least_change_taken_as_resolved": "17%"}}}, "atoms_in_the_cell": {"Al": 7, "Ga": 11, "O": 56, "Zn": 23, "Zr": 3}, "density_g_per_cm3": 5.048, "youngs_modulus_gpa": 101.458, "mean_coordination": 4.523, "mean_bond_length_angstrom": 1.948, "formation_energy_ev_per_atom": -2.145, "bulk_modulus_gpa": 115.969, "shear_modulus_gpa": 37.461, "failures": [], "structure_from_the_learned_potential": {"cubic_cell_side_angstrom": 10.632, "positions_angstrom": {"Al": [[3.364, 7.647, 4.43], [7.517, 0.065, 4.572], [0.726, 4.107, 0.56], [5.141, 2.1, 5.318], [5.816, 10.222, 7.265], [8.67, 4.249, 9.654], [2.033, 5.449, 2.767]], "Ga": [[0.926, 1.43, 6.432], [4.697, 10.215, 10.204], [9.596, 5.071, 6.904], [9.233, 2.542, 4.689], [3.367, 8.301, 7.418], [3.15, 10.493, 5.201], [4.022, 7.559, 1.337], [7.705, 9.931, 9.999], [10.563, 7.288, 1.218], [5.885, 7.346, 8.672], [9.054, 7.385, 8.893]], "O": [[7.588, 8.043, 9.903], [9.649, 6.488, 5.71], [0.989, 5.712, 4.094], [0.767, 4.939, 7.242], [9.426, 8.535, 7.473], [0.899, 5.643, 1.394], [5.863, 5.916, 9.814], [5.739, 3.726, 5.747], [6.08, 4.242, 2.888], [3.678, 9.325, 3.887], [2.275, 7.795, 5.882], [8.139, 2.208, 1.05], [4.002, 4.066, 7.98], [8.298, 5.026, 0.548], [6.069, 1.198, 4.15], [0.434, 2.427, 5.007], [1.251, 0.834, 0.223], [6.859, 9.793, 3.003], [5.792, 7.183, 1.86], [8.985, 9.42, 4.736], [2.017, 2.038, 7.758], [1.328, 10.379, 5.6], [3.423, 1.673, 5.018], [8.823, 5.591, 8.489], [9.196, 7.177, 2.384], [6.283, 0.297, 0.189], [8.801, 4.066, 3.655], [9.021, 10.346, 0.552], [4.102, 9.809, 6.634], [4.46, 6.414, 5.005], [6.76, 9.613, 5.878], [7.316, 10.577, 8.336], [7.522, 3.111, 8.958], [10.491, 7.282, 9.998], [10.333, 3.663, 9.827], [3.953, 9.376, 1.021], [3.792, 1.352, 2.053], [5.185, 9.122, 8.761], [4.207, 6.75, 7.886], [1.992, 8.994, 8.489], [0.362, 2.996, 1.846], [1.328, 8.471, 1.24], [8.252, 1.279, 5.807], [9.012, 1.085, 3.352], [4.932, 3.345, 0.211], [10.623, 0.448, 7.733], [3.136, 6.869, 2.82], [3.269, 6.651, 10.563], [7.271, 6.663, 4.332], [3.665, 0.887, 9.488], [5.496, 1.391, 6.976], [0.993, 0.508, 2.841], [6.997, 7.163, 7.28], [8.568, 3.774, 6.18], [2.87, 3.926, 2.816], [2.278, 3.809, 10.327]], "Zn": [[2.158, 10.168, 1.614], [7.23, 2.624, 7.14], [1.764, 7.839, 10.039], [1.217, 6.175, 5.89], [7.189, 4.568, 4.744], [1.267, 3.659, 8.54], [4.611, 3.171, 2.286], [5.509, 5.999, 3.454], [7.531, 8.03, 2.809], [4.956, 10.601, 2.877], [3.969, 2.125, 7.973], [8.842, 0.061, 7.244], [9.708, 5.827, 3.755], [10.493, 10.308, 4.099], [1.605, 0.393, 9.026], [1.865, 2.36, 3.459], [4.614, 5.238, 6.509], [7.811, 3.852, 1.998], [7.531, 0.558, 1.868], [7.081, 6.444, 0.596], [3.016, 2.039, 0.376], [0.586, 9.146, 7.054], [6.559, 2.319, 10.399]], "Zr": [[4.127, 4.891, 9.775], [10.198, 1.242, 1.406], [8.049, 7.872, 5.812]]}}, "structure_relaxed_by_dft": {"cubic_cell_side_angstrom": 10.608, "positions_angstrom": {"Al": [[3.346, 7.636, 4.425], [7.496, 0.058, 4.557], [0.709, 4.102, 0.557], [5.125, 2.11, 5.294], [5.798, 10.206, 7.247], [8.649, 4.224, 9.634], [2.033, 5.436, 2.747]], "Ga": [[0.902, 1.433, 6.424], [4.691, 10.197, 10.179], [9.572, 5.05, 6.892], [9.213, 2.533, 4.671], [3.368, 8.29, 7.413], [3.125, 10.485, 5.187], [4.016, 7.549, 1.333], [7.697, 9.909, 9.985], [10.538, 7.297, 1.218], [5.874, 7.317, 8.667], [9.021, 7.366, 8.867]], "O": [[7.546, 8.019, 9.882], [9.64, 6.476, 5.703], [1.003, 5.714, 4.079], [0.772, 4.925, 7.237], [9.387, 8.528, 7.446], [0.894, 5.64, 1.382], [5.867, 5.867, 9.795], [5.714, 3.733, 5.715], [6.08, 4.231, 2.871], [3.647, 9.309, 3.868], [2.264, 7.788, 5.877], [8.137, 2.199, 1.033], [3.982, 4.052, 7.954], [8.324, 5.019, 0.551], [6.058, 1.202, 4.135], [0.438, 2.44, 4.994], [1.257, 0.849, 0.231], [6.826, 9.767, 2.998], [5.79, 7.166, 1.85], [8.952, 9.378, 4.709], [2.019, 2.02, 7.739], [1.302, 10.355, 5.591], [3.406, 1.693, 4.998], [8.793, 5.568, 8.476], [9.169, 7.175, 2.384], [6.278, 0.299, 0.206], [8.799, 4.064, 3.643], [9.026, 10.304, 0.557], [4.09, 9.806, 6.616], [4.468, 6.434, 5.009], [6.74, 9.586, 5.869], [7.282, 10.559, 8.324], [7.502, 3.091, 8.937], [10.464, 7.291, 9.97], [10.305, 3.627, 9.799], [3.964, 9.368, 1.035], [3.774, 1.346, 2.058], [5.158, 9.096, 8.729], [4.185, 6.719, 7.888], [1.983, 8.986, 8.472], [0.358, 3.005, 1.856], [1.347, 8.464, 1.251], [8.24, 1.258, 5.79], [8.981, 1.072, 3.335], [4.912, 3.332, 0.214], [10.58, 0.458, 7.735], [3.146, 6.843, 2.818], [3.266, 6.638, 10.531], [7.262, 6.624, 4.314], [3.662, 0.895, 9.464], [5.491, 1.396, 6.944], [0.993, 0.513, 2.851], [6.966, 7.123, 7.255], [8.547, 3.749, 6.167], [2.88, 3.922, 2.796], [2.268, 3.814, 10.308]], "Zn": [[2.174, 10.159, 1.64], [7.219, 2.594, 7.123], [1.759, 7.828, 10.018], [1.219, 6.159, 5.885], [7.181, 4.56, 4.727], [1.284, 3.643, 8.524], [4.616, 3.157, 2.268], [5.469, 5.971, 3.44], [7.497, 8.007, 2.795], [4.939, 10.561, 2.854], [3.964, 2.115, 7.943], [8.813, 0.029, 7.223], [9.696, 5.824, 3.743], [10.464, 10.271, 4.089], [1.592, 0.392, 9.012], [1.872, 2.362, 3.461], [4.62, 5.24, 6.502], [7.818, 3.841, 1.994], [7.51, 0.558, 1.872], [7.074, 6.405, 0.604], [3.01, 2.046, 0.376], [0.583, 9.118, 7.037], [6.532, 2.309, 10.379]], "Zr": [[4.109, 4.885, 9.743], [10.176, 1.246, 1.401], [8.02, 7.84, 5.79]]}}, "run_times": ["melt and quench on the learned potential PET-MAD-S 1.6 (with VASP's single points, to correct its pressure), 6 runs (98 to 100 atoms): 2,153 to 3,814 s each on 16 vCPUs (AMD EPYC).", "r²SCAN+rVV10 relaxation in VASP, 6 runs (98 to 100 atoms): 590 to 2,438 s each on 16 vCPUs (AMD EPYC).", "r²SCAN response to a field in VASP, 4 runs (98 to 100 atoms): 1,212 to 4,156 s each on 16 vCPUs (AMD EPYC, Intel Xeon).", "r²SCAN+rVV10 force constants in VASP, 4 runs (98 to 100 atoms): 967 to 2,176 s each on 16 vCPUs (AMD EPYC, Intel Xeon).", "r²SCAN+rVV10 elastic constants in VASP, 6 runs (98 to 100 atoms): 1,496 to 3,216 s each on 16 vCPUs (AMD EPYC).", "HSE06 levels in VASP, 4 runs (98 to 100 atoms): 226 to 370 s each on 16 vCPUs (AMD EPYC).", "r²SCAN optical spectrum in VASP, 4 runs (98 to 100 atoms): 1,317 to 1,960 s each on 16 vCPUs (AMD EPYC)."]}